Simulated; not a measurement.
{"formula": "Pd2PtTe6", "space_group": "C2/m", "property": "plasma frequency and Fermi velocity", "method": {"name": "r²SCAN+rVV10", "program": "The DFT code and BoltzTraP2 26.3.1", "known_error": "In our tests on 28 metals, its plasma frequencies missed the measured ones by 13% in the median and were mostly too high, most of all in the magnets Fe and FeSn, at 1.7 and 2.6 times the measured."}, "notes": ["BoltzTraP2 interpolated the bands from 713 irreducible k-points. The sums over the Fermi surface are at 300 K, without spin–orbit coupling. The plasma frequency is Drude's, unscreened. All electrons are taken to have one mean free path λ, which isn't calculated. Correlations that make electrons heavier are left out."], "values": {"plasma_frequency_eV": 3.38, "rms_fermi_velocity_1e5_m_per_s": 5.63, "resistivity_times_mean_free_path_1e-16_ohm_m2": 25.6, "lowest_plasma_frequency_eV": 2.87, "highest_plasma_frequency_eV": 3.74, "resistivity_times_mean_free_path_along_best_axis_1e-16_ohm_m2": 20.7, "resistivity_times_mean_free_path_along_worst_axis_1e-16_ohm_m2": 33.8}, "structure": {"cell": {"a": 16.662, "b": 3.974, "c": 7.323, "beta": 98.07}, "sites": [["Pd", "4i", 0.3333, 0, 0.668], ["Pt", "2a", 0, 0, 0], ["Te", "4i", 0.1618, 0, 0.0818], ["Te", "4i", 0.1712, 0, 0.5822], ["Te", "4i", 0.4956, 0, 0.7528]], "relaxed_in": "r²SCAN+rVV10", "starting_structure": "a calculated one from the Alexandria database"}, "ground_state": {"method": "r²SCAN+rVV10", "program": "dft", "energy_above_hull_meV_per_atom": 53, "magnetic_order": "none"}, "notes_on_the_results": {"notes": ["The plasma frequency is 3.74 eV at 2° from c, 3.48 along b and 2.87 at 2° from the normal to the bc plane, with a root mean square of 3.38. On their own k-mesh, these sums have 0.37 states per eV and atom at the Fermi level.", "The resistivity times λ is 20.7 × 10⁻¹⁶ Ω m² at 2° from c, 25.4 along b and 33.8 at 2° from the normal to the bc plane, with a harmonic mean of 25.6."]}, "run_times": {"this_property": ["r²SCAN+rVV10 single point with band energies, 5 runs (9 atoms, 200 k-points): from 12 s (bands at 104 k-points) to 24 s (bands at 713 k-points) on 16 vCPUs (AMD EPYC), summing to 91 s.", "BoltzTraP2, band interpolation and Boltzmann transport, 3 runs (9 atoms, 7 bands): from 5 s (104 irreducible k-points) to 7 s (713 irreducible k-points) on 4 vCPUs (AMD EPYC), summing to 18 s.", "Together these used 25 vCPU-minutes."]}}